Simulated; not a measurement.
{"fragment": "H2", "formula": "H2", "face": "θ-CuAl₂(101)", "about": "Part of a network of reactions for the thermal atomic layer deposition of CuAl2 on itself. The slab was cut from the crystal at rev-vdW-DF2's lattice (a = 6.044, c = 4.870 Å), and is 6.3 Å thick, with its lowest 42% of atoms held and Al and Cu outermost. In rev-vdW-DF2 its surface energy is 20% above that of the lowest face that was tried, (001), at chemical potentials midway between those of the film's equilibria with its two neighbouring solids. In rev-vdW-DF2's tests of this slab with Cl, CO and an adatom, a finer k-mesh than the energies' moved an energy of adsorption by up to 0.03 eV (2.5%), a wider cell (where the site was the same) by 0.01 eV (1.1%), and more held layers by 0.11 eV (10.4%), where the percentages are of those energies' mean size. By rev-vdW-DF2's static energies this ending would take up more Al even at the film's Al-poor limit, so a lone fragment here binds to a face that would probably be partly covered. The film is taken to be this form of the crystal, though it may grow in another, or be amorphous.", "method": "Plane-wave PAW DFT. rev-vdW-DF2 made the structures and vibrations, from starts that learned potentials proposed, and r²SCAN+rVV10, optB88-vdW and RPBE are single points on those structures. optB88-vdW is close kin to rev-vdW-DF2, so their agreement shows little, and RPBE has no dispersion, so it binds large fragments too weakly. A star marks what is adsorbed. Each fragment is alone in its cell on a clean face, where a film that grows is crowded and rough. Energies are electronic, with no zero-point energy unless they say so. The slab is Al48Cu24, with its lowest 30 atoms held, in a cell of 1.41 nm² by 22.5 Å, with a dipole correction. Its k-mesh is 2×2 shifted for structures and 3×3 shifted for energies, which are extrapolated from a Gaussian smearing of 0.2 eV. Each energy had a search for lower electronic states. rev-vdW-DF2's also tested for a magnet, and the other methods have spin only where it found one. Free molecules and solids were relaxed in rev-vdW-DF2 too, in cells and meshes of their own, and each method has one cutoff for them and the slab. Atoms count as bonded within 1.22 times the sum of their covalent radii plus 0.1 Å, and hollows of different stacking aren't told apart. Wavenumbers are with the slab held still, so by the reduced mass the stretch of a bond to one of its atoms is too low, by up to about half where that atom is much the lighter.", "search": "The learned potential PET-MAD relaxed 40 starts, which were made by bringing the free molecule down onto the face, so a form that lies behind a barrier isn't among them. It then tried 16 changes to the lowest. Another learned potential relaxed 48 more starts. DFT relaxed 5 of the proposed structures.", "known_errors": ["Against 9 binding energies of H, O and small molecules on Ru, Rh and Ir, derived from measurements, the mean absolute error was 0.33 eV (29% of the mean size) in rev-vdW-DF2, 0.49 (43%) in r²SCAN+rVV10, 0.33 (29%) in optB88-vdW and 0.29 (25%) in RPBE. In rev-vdW-DF2, all of them were too strong. RPBE's error is mostly that of NH₃ and two alkanes, which it binds too weakly or not at all. In rev-vdW-DF2, 7 differences between them of over 0.2 eV (0.61 on average) were 25% off, and 100% had the right sign. So rev-vdW-DF2 missed our pass mark (0.2 eV and 25%, with differences under 50% off and 85% right in sign). Trends between faces are barely tested. No measured case had a halogen, a precursor or a large ligand, or was on Mo or a compound.", "A random 75 early fragments were searched again, about three times as hard and from another seed. In rev-vdW-DF2 that found a state over 0.1 eV lower (3% of a mean formation energy) in 6 of them, by at most 0.8 eV. The larger ones among them had had about 50 to 65 starts on PET-MAD, where later ones have 112."], "adsorption_energy_eV": {"reaction": "H2(g) → H2*", "rev-vdW-DF2": -0.04, "r²SCAN+rVV10": -0.04, "optB88-vdW": -0.06, "RPBE": 0.01, "range": "0.07 eV, of values near zero (0.02 eV without RPBE)", "signs": "too near zero to tell"}, "desorption": {"about": "Whole, by detailed balance with an ideal gas, assuming that every collision sticks with no barrier, on 15 sites a nm². It may react sooner. The adsorbate's atoms vibrate harmonically on a rigid slab, with imaginary modes and those under 50 cm⁻¹ raised to that, which understates the entropy of what is loosely bound.", "°C": [200, 300, 400], "rev-vdW-DF2_zero_point_change_on_adsorbing_eV": 0.03, "free_energy_of_adsorption_at_10_Pa_eV": {"optB88-vdW": [0.62, 0.75, 0.88]}, "log10_rate_constant_per_s": {"optB88-vdW": [11.4, 11.3, 11.3]}, "unbound_at_this_structure_or_too_weakly_bound_for_a_rate_in": ["rev-vdW-DF2", "r²SCAN+rVV10", "RPBE"]}, "in_rev-vdW-DF2": {"bonded": "no bond to the slab", "bonds_to_the_slab_Å": "none, and the nearest contact is 3.60 Å", "own_bonds_Å": {"H1–H2": 0.75}, "bader_charge_e": -0.02, "bader_charges_e": {"H1": -0.01, "H2": -0.01}, "work_function_eV": {"clean": 4.6, "with_it": 4.59}, "largest_move_of_a_slab_atom_Å": 0.01, "wavenumbers_cm-1": "41i 75 104 127 139 4267", "structure_Å": "H1 0.00 0.00 3.28; H2 0.48 0.23 2.75"}, "run_times": ["a search for a fragment's poses with the learned potential PET-MAD (74 atoms): 130 s on 16 vCPUs (AMD EPYC).", "relaxations with a learned potential, and not DFT (74 atoms): 4 s on one shared H100.", "rev-vdW-DF2 relaxation of a slab, 6 runs (72 to 74 atoms): 53 to 140 s each on 16 vCPUs (AMD EPYC, Intel Xeon).", "rev-vdW-DF2 single point on a slab, with a search for lower electronic states, 3 runs (72 to 74 atoms): 18 to 276 s each on 16 vCPUs (AMD EPYC, Intel Xeon).", "r²SCAN+rVV10 single point on a slab, with a search for lower electronic states, 2 runs (72 to 74 atoms): 152 to 236 s each on 16 vCPUs (Intel Xeon).", "optB88-vdW single point on a slab, with a search for lower electronic states, 2 runs (72 to 74 atoms): 28 to 69 s each on 16 vCPUs (AMD EPYC, Intel Xeon).", "RPBE single point on a slab, with a search for lower electronic states, 2 runs (72 to 74 atoms): 21 to 28 s each on 16 vCPUs (AMD EPYC).", "rev-vdW-DF2 force constants of an adsorbate by finite differences in the DFT code (74 atoms): 170 s on 16 vCPUs (Intel Xeon)."]}